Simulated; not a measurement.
{"material": "amorphous SiO₂/largely crystalline HfO₂ with an oxide layer of 50% B and 50% Pa, at 3.6×10¹⁴ cations/cm²", "family": "thinner and thicker dipole layers between amorphous silica and largely crystalline hafnia", "design": {"dopant": "Pa", "codopant": "B", "share": 50, "cations": 4}, "added_cations_1e14_per_cm2": {"B": 1.81, "Pa": 1.81}, "method": "Learned potentials made this structure. NEP89 quenched the two films, and PET-MAD relaxed them, and then, with every mass set to 25 u, melted the middle of the stack at 5000 K, held it at 3200 K for 4.5 ps, cooled it to 1400 K in 9 ps and then to 100 K, and relaxed it. r²SCAN at 500 eV (PAW, Γ point, dipole correction) then relaxed it for up to 12 steps, towards 0.12 eV/Å. Atoms tagged 0 stayed where the potentials put them, and those tagged 2 moved as one body. The undoped stacks' and crystalline oxides' values were calculated beforehand in the DFT code, with the same PAW files. A threshold shift is the vacuum step of a blank, which is the same stack with a layer of HfO₂, less this stack's. The blank's layer has as many cations as this one. What HSE06 adds to the blank is taken from a blank with eight. No cell was tested for whether bonds still join the silica to the hafnia.", "check_against_measurements": "At this dose the method failed its check. With La, Al and Y, mean shifts from the blank were 0.165 V off, where predicting no shift gives 0.166, though the three came out in the measured order. From the stack with no layer, which wasn't the check's zero, they were 0.05 V off. The measured values were interpolated or scaled from other doses, and the other elements and quantities are unchecked at this one. No measured shift was compared for B. No measured shift was compared for Pa.", "limits": "There is no silicon channel, gate metal or fixed charge, and the layer was put at the interface by hand. The potentials have no explicit long-range electrostatics. PET-MAD's energies favour large dipoles more than r²SCAN's do, so it probably exaggerates differences between layers. The slab's free faces can set its gap. The melt's height is fixed by an assumed volume for each oxide, which the added thickness mostly repeats.", "note": "This is one small glass. Its step scatters from glass to glass by 0.6 to 1.2 V, depending on the layer, so only the mean of many is a prediction. A state's shares are as the DFT code divides it among the atoms, and another division would give other shares.", "zero_of_the_shifts": "The blank only adds HfO₂ to HfO₂, which should shift nothing, yet its vacuum step lies 0.21 ± 0.05 V from that of the stack with no layer, for an unknown cause. So the zero of these shifts is unsure by about that much, and those from the blank were mostly more negative than the measured ones.", "threshold_shift_of_all_cells_V": {"mean": -0.231, "standard_error": 0.065, "cells": 126, "mean_from_the_stack_with_no_layer": -0.014}, "r2SCAN": {"vacuum_step_hafnia_less_silica_eV": -1.076, "slab_gap_eV": 2.877, "highest_filled_state_shares": {"Si": 0.0, "O": 0.95, "Hf": 0.05, "Pa": 0.0, "B": 0.0}, "lowest_empty_state_shares": {"Si": 0.0, "O": 0.09, "Hf": 0.0, "Pa": 0.91, "B": 0.0}, "threshold_shift_V": -0.28, "largest_force_left_eV_per_angstrom": 0.119, "dopants": {"B": {"effective_coordination_number": 2.91, "oxygen_bond_angstrom": 1.378, "share_of_its_oxygens_on_Si": 0.17, "share_of_its_oxygens_on_Hf": 0.67}, "Pa": {"effective_coordination_number": 5.14, "oxygen_bond_angstrom": 2.162, "share_of_its_oxygens_on_Si": 0.36, "share_of_its_oxygens_on_Hf": 0.45}}, "Si_O_Si_bridges": 42, "oxygens_on_one_Si": 12, "O_O_bonds": 0}, "structure_from_the_learned_potentials": {"cell_angstrom": [10.5, 10.5, 28.0], "elements": "Si Si O O O O Si Si O Si Si Si O O Si O O O O O Si Si Si O Si Si O O Si Si O Si O O O O O Si Si O O O O O O O O O O O Si O Si O O O Si O O O Si O O O O O O O O Si Si O O O O O O O O Hf Hf O Hf Hf O O Hf O O Hf Hf O O O Hf O O O O O O O Hf O O Hf Hf Hf Hf O O Hf Hf O O O Hf Hf O O O O O O Hf O O Hf Hf O O O O Hf O O Hf O O O Hf O Hf O O O O O Pa Pa B O O O O B", "tags": "010100010111011111010101011000001110111100011011101101011010000110011010122222112222222112211212121211111112222112212221112122121212211111221111111111111111", "positions_angstrom": [[0.085, 1.847, 6.33], [1.038, 8.067, 9.338], [5.733, 1.923, 8.992], [1.221, 1.141, 11.394], [9.48, 2.924, 5.699], [9.494, 8.159, 6.27], [8.336, 3.964, 6.325], [10.276, 6.857, 14.019], [6.788, 7.422, 6.04], [3.226, 3.38, 11.472], [6.878, 2.061, 10.119], [2.502, 0.705, 12.335], [6.843, 3.628, 5.751], [3.743, 7.245, 12.193], [3.304, 8.445, 11.173], [3.969, 4.601, 12.134], [6.116, 5.955, 11.806], [9.216, 7.677, 13.094], [8.656, 5.58, 6.221], [1.809, 0.288, 16.225], [0.212, 9.227, 6.621], [0.456, 2.616, 11.352], [4.4, 2.756, 8.597], [6.972, 9.251, 12.533], [8.275, 7.118, 6.702], [8.8, 6.972, 9.753], [1.678, 8.529, 10.78], [4.267, 8.167, 5.258], [3.259, 9.254, 6.009], [3.869, 7.798, 8.377], [1.657, 8.867, 5.897], [5.261, 3.991, 6.012], [0.958, 7.88, 14.425], [8.343, 5.635, 10.533], [0.318, 5.451, 13.395], [4.216, 2.88, 5.387], [6.333, 7.997, 14.466], [7.429, 0.327, 12.389], [9.614, 9.495, 17.972], [3.643, 3.262, 9.908], [1.594, 2.156, 5.781], [10.28, 0.24, 6.134], [2.362, 7.375, 8.805], [4.351, 8.238, 9.894], [2.009, 0.376, 13.921], [8.092, 7.309, 8.322], [8.284, 1.666, 9.423], [3.51, 1.983, 12.274], [6.913, 3.51, 10.882], [3.715, 9.208, 7.579], [7.362, 4.905, 11.63], [8.497, 8.266, 10.639], [5.203, 6.975, 5.938], [4.086, 8.759, 14.641], [8.313, 3.641, 7.906], [9.024, 10.343, 12.186], [8.501, 8.773, 12.154], [0.012, 2.103, 7.931], [10.404, 6.932, 9.519], [4.516, 6.73, 7.377], [3.172, 1.799, 6.058], [5.078, 5.465, 5.312], [3.427, 1.845, 7.669], [1.65, 3.681, 11.574], [10.157, 3.241, 10.086], [3.462, 0.288, 5.501], [4.916, 3.97, 7.624], [3.379, 9.907, 11.909], [6.59, 0.875, 11.139], [9.313, 2.744, 8.799], [4.683, 5.96, 12.592], [0.502, 9.185, 8.239], [0.467, 2.11, 18.357], [4.268, 4.324, 20.929], [1.791, 2.569, 22.687], [4.6, 6.074, 22.74], [9.85, 2.567, 22.741], [1.791, 6.072, 22.687], [8.47, 2.572, 15.499], [1.226, 4.069, 18.547], [3.157, 9.571, 21.214], [7.04, 9.573, 22.685], [5.745, 7.82, 22.315], [0.494, 4.316, 22.316], [4.268, 0.822, 20.93], [1.74, 7.822, 20.728], [0.493, 7.818, 22.315], [4.038, 0.934, 17.79], [4.891, 2.42, 15.536], [0.496, 0.817, 22.316], [8.408, 9.57, 21.213], [0.905, 2.259, 15.074], [2.531, 7.678, 16.918], [9.52, 0.819, 20.929], [6.542, 1.426, 15.384], [6.99, 7.818, 20.728], [8.341, 9.282, 18.974], [1.791, 9.569, 22.687], [0.438, 5.989, 18.698], [7.042, 6.073, 22.688], [8.171, 6.055, 19.084], [2.853, 9.443, 19.136], [6.722, 4.446, 18.631], [5.44, 2.874, 18.823], [7.083, 1.251, 17.35], [1.462, 7.859, 18.694], [4.113, 2.955, 17.268], [3.156, 6.074, 21.214], [5.743, 0.82, 22.316], [4.599, 9.57, 22.74], [7.038, 2.569, 22.685], [2.322, 8.927, 15.351], [5.836, 0.785, 18.811], [9.851, 6.068, 22.738], [1.74, 4.321, 20.73], [9.449, 0.214, 16.958], [8.407, 2.567, 21.215], [8.407, 6.068, 21.213], [4.597, 2.574, 22.742], [7.805, 7.447, 16.888], [2.77, 2.644, 19.067], [7.693, 4.828, 16.837], [9.518, 4.316, 20.93], [8.241, 2.894, 19.044], [3.157, 2.573, 21.213], [6.99, 0.82, 20.729], [2.654, 4.438, 17.166], [5.742, 4.322, 22.317], [3.978, 6.156, 17.558], [6.987, 4.322, 20.731], [5.239, 4.665, 16.97], [1.74, 0.823, 20.729], [9.518, 7.819, 20.926], [9.363, 6.086, 17.387], [5.542, 6.114, 19.009], [2.877, 6.286, 19.164], [9.147, 2.18, 17.414], [4.964, 5.761, 14.182], [4.269, 7.822, 20.927], [9.85, 9.568, 22.74], [2.042, 0.706, 18.555], [7.229, 1.374, 13.548], [6.682, 7.79, 18.572], [0.463, 9.789, 18.861], [10.234, 8.06, 17.395], [5.346, 7.386, 16.831], [9.928, 2.634, 12.599], [5.615, 9.382, 18.856], [6.661, 6.243, 15.416], [9.759, 3.798, 14.303], [5.432, 8.976, 14.822], [7.977, 4.684, 13.143], [10.181, 4.132, 17.07], [5.886, 10.109, 15.371], [9.408, 6.172, 15.252], [1.521, 1.089, 15.078]]}, "structure_after_r2SCAN": {"cell_angstrom": [10.5, 10.5, 28.0], "elements": "Si Si O O O O Si Si O Si Si Si O O Si O O O O O Si Si Si O Si Si O O Si Si O Si O O O O O Si Si O O O O O O O O O O O Si O Si O O O Si O O O Si O O O O O O O O Si Si O O O O O O O O Hf Hf O Hf Hf O O Hf O O Hf Hf O O O Hf O O O O O O O Hf O O Hf Hf Hf Hf O O Hf Hf O O O Hf Hf O O O O O O Hf O O Hf Hf O O O O Hf O O Hf O O O Hf O Hf O O O O O Pa Pa B O O O O B", "tags": "010100010111011111010101011000001110111100011011101101011010000110011010122222112222222112211212121211111112222112212221112122121212211111221111111111111111", "positions_angstrom": [[0.085, 1.847, 6.33], [1.049, 8.091, 9.329], [5.733, 1.923, 8.992], [1.128, 1.344, 11.415], [9.48, 2.924, 5.699], [9.494, 8.159, 6.27], [8.336, 3.964, 6.325], [9.989, 7.181, 14.089], [6.788, 7.422, 6.04], [3.197, 3.537, 11.459], [6.855, 2.176, 10.128], [2.391, 0.906, 12.365], [6.843, 3.628, 5.751], [3.674, 7.421, 12.167], [3.258, 8.624, 11.154], [3.935, 4.76, 12.142], [6.033, 6.11, 11.664], [9.05, 7.85, 12.966], [8.656, 5.58, 6.221], [1.472, 0.718, 16.261], [0.212, 9.227, 6.621], [0.404, 2.836, 11.359], [4.4, 2.756, 8.597], [6.849, 9.332, 12.338], [8.275, 7.118, 6.702], [8.838, 7.093, 9.737], [1.651, 8.648, 10.736], [4.267, 8.167, 5.258], [3.259, 9.254, 6.009], [3.869, 7.798, 8.377], [1.657, 8.867, 5.897], [5.261, 3.991, 6.012], [0.608, 8.248, 14.531], [8.342, 5.817, 10.565], [0.133, 5.753, 13.622], [4.216, 2.88, 5.387], [6.02, 8.61, 14.612], [7.273, 0.424, 12.482], [9.248, 10.073, 18.034], [3.666, 3.313, 9.918], [1.594, 2.156, 5.781], [10.28, 0.24, 6.134], [2.362, 7.375, 8.805], [4.31, 8.356, 9.886], [1.817, 0.701, 13.958], [8.092, 7.309, 8.322], [8.275, 1.71, 9.494], [3.418, 2.165, 12.328], [6.872, 3.697, 10.728], [3.715, 9.208, 7.579], [7.279, 5.063, 11.529], [8.596, 8.486, 10.498], [5.203, 6.975, 5.938], [3.69, 9.056, 14.676], [8.313, 3.641, 7.906], [8.881, 10.528, 12.228], [8.412, 8.964, 12.007], [0.012, 2.103, 7.931], [10.431, 6.949, 9.522], [4.516, 6.73, 7.377], [3.172, 1.799, 6.058], [5.078, 5.465, 5.312], [3.427, 1.845, 7.669], [1.624, 3.886, 11.51], [10.129, 3.361, 10.043], [3.462, 0.288, 5.501], [4.916, 3.97, 7.624], [3.24, 10.088, 11.927], [6.496, 1.18, 11.311], [9.313, 2.744, 8.799], [4.641, 6.155, 12.511], [0.502, 9.185, 8.239], [0.095, 2.683, 18.424], [3.869, 4.935, 21.005], [1.393, 3.179, 22.762], [4.202, 6.684, 22.816], [9.451, 3.177, 22.817], [1.393, 6.682, 22.763], [8.129, 3.042, 15.517], [0.891, 4.642, 18.614], [2.759, 10.181, 21.289], [6.642, 10.183, 22.761], [5.347, 8.43, 22.391], [0.095, 4.927, 22.392], [3.869, 1.432, 21.006], [1.341, 8.432, 20.804], [0.094, 8.428, 22.391], [3.652, 1.556, 17.849], [4.664, 2.978, 15.592], [0.097, 1.428, 22.392], [8.01, 10.18, 21.289], [0.695, 2.664, 15.03], [2.179, 8.23, 17.02], [9.121, 1.429, 21.004], [6.209, 1.807, 15.484], [6.592, 8.428, 20.804], [7.976, 9.851, 19.035], [1.393, 10.18, 22.762], [0.085, 6.553, 18.747], [6.643, 6.683, 22.764], [7.818, 6.656, 19.162], [2.476, 10.043, 19.209], [6.353, 5.048, 18.714], [5.069, 3.487, 18.839], [6.705, 1.766, 17.443], [1.088, 8.448, 18.77], [3.789, 3.555, 17.258], [2.758, 6.684, 21.29], [5.344, 1.43, 22.392], [4.201, 10.18, 22.816], [6.639, 3.18, 22.761], [1.954, 9.362, 15.388], [5.417, 1.377, 18.9], [9.452, 6.678, 22.814], [1.342, 4.931, 20.806], [9.078, 0.802, 17.035], [8.008, 3.178, 21.29], [8.009, 6.679, 21.289], [4.199, 3.184, 22.818], [7.458, 7.985, 16.978], [2.401, 3.246, 19.142], [7.373, 5.355, 16.963], [9.119, 4.926, 21.006], [7.856, 3.482, 19.119], [2.759, 3.183, 21.289], [6.591, 1.43, 20.805], [2.321, 5.031, 17.235], [5.344, 4.932, 22.393], [3.62, 6.753, 17.654], [6.589, 4.932, 20.806], [4.895, 5.301, 16.983], [1.342, 1.433, 20.804], [9.12, 8.43, 21.002], [9.023, 6.616, 17.451], [5.173, 6.713, 19.088], [2.501, 6.876, 19.248], [8.764, 2.772, 17.499], [4.982, 6.106, 14.094], [3.87, 8.432, 21.003], [9.451, 10.178, 22.816], [1.667, 1.298, 18.627], [7.046, 1.248, 13.802], [6.32, 8.393, 18.659], [0.088, 10.37, 18.929], [9.86, 8.629, 17.461], [5.001, 7.969, 16.894], [9.879, 2.941, 12.601], [5.238, 9.974, 18.95], [6.346, 6.817, 15.542], [9.526, 4.083, 14.307], [4.983, 9.442, 14.979], [7.872, 4.786, 13.03], [9.863, 4.662, 17.109], [5.218, 10.625, 15.58], [8.979, 6.639, 15.272], [1.284, 1.475, 15.087]]}, "run_times": ["melt and quench of 2 cells with the learned potential PET-MAD, 64 runs (156 atoms): 2,902 to 4,770 s each on 4 vCPUs (AMD EPYC).", "r²SCAN relaxation, 127 runs (156 atoms): 248 to 3,036 s each on 16 vCPUs (AMD EPYC, Intel Xeon).", "HSE06 single point, 4 runs (156 atoms): 382 to 562 s each on 16 vCPUs (AMD EPYC)."]}